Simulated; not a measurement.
{"formula": "Na2S", "space_group": "Fm-3m", "property": "point defect", "of": {"defect": "Mg on Na's site"}, "method": {"name": "HSE06 supercell at one k-point, with the atoms held where r²SCAN left them after a search in PBEsol, and corrected for its size", "program": "VASP 6.6.1, with our DFT code for the band gap and the permittivities, and pydefect 0.10.1 for the correction"}, "notes": ["Charges from +1 to −1 were calculated, in a supercell of 48 atoms whose images lie 11.3 Å apart. There, at one mean-value k-point, away from Γ, VASP relaxed ten defect structures with PBEsol, and then, with r²SCAN, the best at each charge that the defect held. A relaxation stops, often at its first step in the second functional, once it is predicted to gain under 4 meV more in the first or 8 meV in the second, and that gain is counted. One that runs out of steps may have up to 50 meV left. The size correction (after Kumagai and Oba) uses a static permittivity of 6.2.", "Only the nearest neighbours are listed, so longer bonds may be left out.", "The remaining notes are on the crystal's structure and ground state.", "The gap in r²SCAN is typically 20 to 30% too narrow, by our tests."], "caution": "Some of these results are doubtful; see the notes after them.", "values": {"host_band_gap_eV": 3.53, "stable_charges": [1, 0], "transition_levels": [{"charges": "+1/0", "above_valence_band_eV": 3.42, "below_conduction_band_eV": 0.11, "kind": "shallow donor"}]}, "structure": {"cell": {"a": 6.509}, "sites": [["Na", "8c", 0.25, 0.25, 0.25], ["S", "4a", 0, 0, 0]], "relaxed_in": "r²SCAN", "starting_structure": "a measured one from the Crystallography Open Database"}, "ground_state": {"method": "r²SCAN", "program": "our DFT code", "energy_above_hull_meV_per_atom": 0, "magnetic_order": "none"}, "notes_on_the_results": {"notes": ["VASP then ran HSE06 on two of the defect's structures and on the perfect cell, with the atoms held. Those are the states that were stable in r²SCAN or might become so, and the hybrid hasn't tested any other charge. The valence-band top is the perfect cell's highest level, moved by r²SCAN's step from its k-point to the true top, and the gap of 3.5 eV is HSE06's by our DFT code.", "As the Fermi level rises through the gap, the defect's charge goes from +1 to 0. (+1/0) is shallow: no deeper state of its electron was found, and a hydrogen-like model with a calculated band mass of 0.32 free-electron masses binds it by roughly 0.11 eV. No negative state was found to be stable in the gap.", "Counting from the valence-band top, the study from r²SCAN's energies, in the same gap, has (+1/0) shallow, about 0.11 eV from the conduction-band bottom by a hydrogen-like model.", "At a charge of +1, it has 4 S at 2.56 Å and 6 Na at 3.33 Å, where Na had 4 S at 2.82 Å and 6 Na at 3.25 Å.", "In HSE06 some of the charge is in a band at a charge of 0, so that state is left out.", "At a charge of −1 the extra electrons spread widely from each of the search's usual starting structures that settled in PBEsol, whose conduction band lies too low. So four distorted starting structures were relaxed again at a k-point where that band lies 0.99 eV higher. None gave a settled structure with those electrons localised in the gap. A DX centre isn't ruled out.", "These further numbers aren't settled. A state at a charge of 0 isn't counted, since some of the charge is in a band. If it is counted, then by HSE06's own states, at +1 and 0, (+1/0) lies 0.01 eV below the conduction-band bottom. The energy of so spread an electron depends on the cell. At its one k-point, the perfect crystal's lowest empty level lies 0.56 eV above the conduction-band bottom, and the electron gains up to 0.12 eV by exchange with itself.", "A shallow level's depth isn't the hybrid's own, since the model takes its mass and permittivity from the study in r²SCAN. HSE06 often makes so wide a gap too narrow, by a few tenths of an eV or, in the widest, by over 2 eV, so levels may lie further from one edge or both than is given, and one just inside the true gap may be missed.", "The remaining notes are on the crystal's structure and ground state.", "Learned potentials relaxed some other structures of this formula and put them higher, and DFT didn't calculate them, so one may still be lower."], "on_the_method": {"known_error": "Twenty donors' levels were 0.13 eV from measured ones on average, but the eight deeper than 0.1 eV were 0.3 off and the worst 1.2."}}, "run_times": {"this_property": ["Our DFT code, r²SCAN single point (3 atoms, 5×5×5 k-mesh): 5 s on 4 vCPUs (AMD EPYC).", "Our DFT code, HSE06 single point with band energies (3 atoms, 4×4×4 k-mesh, bands at 1 k-point): 8 s on 16 vCPUs (AMD EPYC).", "Our DFT code, r²SCAN single point with band energies (3 atoms, 7×7×7 k-mesh, bands at 4 k-points): 5 s on 4 vCPUs (AMD EPYC).", "Our DFT code, r²SCAN DFPT Γ-point phonons, permittivity and Born charges with their ground state (3 atoms, 5×5×5 k-mesh, further k-points of its own for the field's response): 16 s on 4 vCPUs (Intel Xeon).", "pydefect, finite-size charge corrections, 10 runs: 3 to 4 s each on 4 vCPUs, summing to 32 s.", "Its runs, timed or not, include those on the perfect crystal, and the semilocal search for the defect's structures."]}}